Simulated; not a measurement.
{"formula": "SrMg3TiN4", "space_group": "Cm", "property": "Bader charges", "method": {"name": "r²SCAN, with Bader's analysis of the density", "program": "our DFT code", "known_error": "In our tests on over 100 crystals, our DFT code's and VASP's mean charges of an element differed by 0.01 e in the median, and by about 0.3 e at most, in perchlorates, where our DFT code's match a calculation with all the electrons."}, "notes": ["Sites are numbered by element in the order of the structure's list, and are given only where an element's atoms differ by 0.05 e or more.", "A Bader charge is not an oxidation state: in a salt it's usually smaller, and in an alloy it also counts how the atoms share the space.", "Our own script averages the atoms' charges, and gives any maximum of the density on a bond between two like atoms of a non-metal or metalloid to those atoms.", "The remaining notes are on the crystal's structure and ground state.", "The gap in r²SCAN is typically 20 to 30% too narrow, by our tests."], "values": {"mean_charges_e": {"Sr": 1.49, "Mg": 1.67, "Ti": 1.94, "N": -2.11}, "charges_of_unlike_sites_e": {"N1": -1.97, "N2": -2.07, "N3": -2.36, "N4": -2.06}, "mean_basin_volumes_Å3": {"Sr": 17.2, "Mg": 5.3, "Ti": 8.8, "N": 19.7}}, "structure": {"cell": {"a": 11.71, "b": 3.438, "c": 8.337, "beta": 134.07}, "sites": [["Sr", "2a", 0, 0, 0], ["Mg", "2a", 0.1741, 0, 0.8271], ["Mg", "2a", 0.366, 0, 0.5538], ["Mg", "2a", 0.8147, 0, 0.1869], ["Ti", "2a", 0.6309, 0, 0.4469], ["N", "2a", 0.2095, 0, 0.6151], ["N", "2a", 0.4136, 0, 0.1782], ["N", "2a", 0.5907, 0, 0.8559], ["N", "2a", 0.7439, 0, 0.3594]], "relaxed_in": "r²SCAN", "starting_structure": "a calculated one, made by putting other elements into a structure from the Materials Project or the Crystallography Open Database and relaxing it with the learned potential PET-OMat"}, "ground_state": {"method": "r²SCAN", "program": "our DFT code", "energy_above_hull_meV_per_atom": 35, "magnetic_order": "none"}, "notes_on_the_results": {"notes": ["The remaining notes are on the crystal's structure and ground state.", "The crystal lies 35 meV per atom above another structure of this formula, one built by analogy with a form of SrMg₃SiN₄, in space group I4_1/a."]}, "run_times": {"this_property": ["Our DFT code, r²SCAN single point with Bader charges (9 atoms, 375 k-points): 28 s on 4 vCPUs (AMD EPYC)."]}}